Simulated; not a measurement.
{"reaction": "CrO2(OtBu)2 → CrO2(OtBu) + OtBu", "what": "Loss of OtBu from bis(tert-butoxo)dioxochromium as a radical, in the gas", "ligands": {"OtBu": "tert-butoxo"}, "about": "Each species is calculated as one uncharged molecule in vacuum, in its lowest form found, whatever its form in a real solid, liquid or vapour. Molecules are chosen to fill series, and some have never been made.", "series": ["Loss of OtBu from MO2(OtBu)2 as a radical, in the gas", "Loss of X from CrO2X2 as a radical, in the gas"], "method": {"program": "The DFT code, in Gaussian basis sets, with all electrons and scalar relativity (X2C).", "structures": "Shapes, conformers and spins were searched with the learned potential OrbMol-v2. The lowest few of each spin were then relaxed in PBE0-D3(BJ), which also gave the harmonic vibrations. That used x2c-TZVPPall on C and H, and the energies' basis on other atoms.", "energies": "Single points on those structures, each with a search for lower electronic states, in x2c-TZVPPall (quadruple zeta from K on) with added diffuse functions, and with no counterpoise correction. Open shells are unrestricted, and so is a singlet where that lowers it. Each species has the spin that is lowest in ωB97M-V, which is the main method. ωB97M(2) is a double hybrid. Its second-order term can fail badly for a partly filled d shell, above all in the first row.", "CCSD(T)": "On restricted Hartree–Fock orbitals, in x2c-TZVPPall, plus MP2's change on going to x2c-QZVPPall with added diffuse functions. Hf to Hg instead have cc-pwCVTZ-PP and cc-pwCVQZ-PP, with core potentials. The valence is correlated, with any shells just under it, and the rest is frozen. It isn't extrapolated to a complete basis.", "thermal_terms": "An ideal gas at 1 bar, of rigid rotors with PBE0-D3(BJ)'s unscaled harmonic vibrations. The entropy of modes under about 100 cm⁻¹ is damped by Grimme's formula. Only one conformer counts, so entropies and free energies of floppy molecules are rough. All the methods share these terms, and the spin–orbit shift.", "charges_and_bond_orders": "Intrinsic charges and spin populations come from the DFT code's own form of intrinsic atomic orbitals, and bond orders are Wiberg–Mayer indices in similar orbitals.", "spin_orbit_coupling": "Only degenerate radicals' first-order lowering is counted, from their PBE0 orbitals, or for a free atom from the DFT code's built-in PBE atom."}, "check_against_measurements": "This reaction counts as unchecked, as the check had too few cases like it. On 30 measured transition metals' bond enthalpies (nearly all to F, Cl or methyl, and none of them to Zr or Hf), ωB97M-V is off by a mean of 18 kJ/mol (4.8%), and passes the marks that were set beforehand.", "check_of_the_search": "Of 139 random reactions that were searched again, with 2.5 times the effort and other random starts, 0 of 263 species and 2 of 32 saddles came out over 4 kJ/mol lower. The largest fall in a barrier was 41 kJ/mol (13%). The reaction enthalpies moved by a mean of 0.1 kJ/mol (0.04%). That leaves out 1 whose repeat hadn't ended.", "doubts": ["Some of these results are doubtful; see the notes after them."], "products_less_reactants": {"enthalpy_at_298_K_kJ_per_mol": {"ωB97M-V": 282.1, "PBE0-D3(BJ)": 289.0, "r²SCAN-D4": 336.0, "ωB97M(2)": 361.8, "CCSD(T)": 327.3}, "agreement": "The 5 values agree on its sign. They span 80 kJ/mol, or 28% of ωB97M-V's.", "its_parts_kJ_per_mol": {"ωB97M-V electronic energy": 293.7, "spin–orbit shift": -0.8, "PBE0-D3(BJ) zero-point energy": -14.2, "heating to 298 K": 3.3}, "PBE0-D3(BJ)_entropy_at_298_K_J_per_mol_K": 223, "ωB97M-V_Gibbs_energy_at_1_bar_kJ_per_mol": {"298 K": 216, "500 K": 170, "700 K": 124}, "D3(BJ)_dispersion's_part_of_PBE0's_value_kJ_per_mol": 20.8}, "the_broken_bond_in_PBE0-D3(BJ)": {"ligand": "OtBu", "distances_Å": {"Cr–O": 1.725}, "bond_order": 0.89, "relaxed_force_constant_N_per_m": 422, "ligand's_intrinsic_charge_e": -0.26, "ligand's_Bader_charge_e": -0.39, "electronic_energy_to_part_the_unrelaxed_fragments_kJ_per_mol": 336, "their_relaxation_afterwards_kJ_per_mol": {"the rest": -29, "the ligand": -6}}, "ceilings_on_the_rate": {"method": "A rough ceiling, as no path was searched: the equilibrium constant, times the rate at which the two products would rejoin if every collision of hard spheres 5 Å across did so, and at most kT/h. A barrier to rejoining, a change of spin or the need to line up makes the real rate lower, perhaps by powers of ten. It's the forward rate alone, in the high-pressure limit, so a small molecule at a reactor's pressure can be far slower, and a surface far faster. The rates aren't checked against measurements, and an error of 10 kJ/mol changes one 8-fold at 300 °C. The methods share their entropies, whose error can be tenfold too, and isn't in the spread.", "200 °C": {"log10_of_the_rate_per_s": {"ωB97M-V": -9.7, "PBE0-D3(BJ)": -10.4, "r²SCAN-D4": -15.6, "ωB97M(2)": -18.5, "CCSD(T)": -14.7}, "spread_across_methods_in_powers_of_ten": 8.8, "in_ωB97M-V": {"set_by": "the products' parting", "ΔH_kJ_per_mol": 281, "log10_of_the_prefactor_of_exp(−ΔH/RT)_per_s": 21.3}}, "300 °C": {"log10_of_the_rate_per_s": {"ωB97M-V": -4.3, "PBE0-D3(BJ)": -4.9, "r²SCAN-D4": -9.2, "ωB97M(2)": -11.5, "CCSD(T)": -8.4}, "spread_across_methods_in_powers_of_ten": 7.3, "in_ωB97M-V": {"set_by": "the products' parting", "ΔH_kJ_per_mol": 280, "log10_of_the_prefactor_of_exp(−ΔH/RT)_per_s": 21.3}}, "400 °C": {"log10_of_the_rate_per_s": {"ωB97M-V": -0.5, "PBE0-D3(BJ)": -1.0, "r²SCAN-D4": -4.6, "ωB97M(2)": -6.6, "CCSD(T)": -4.0}, "spread_across_methods_in_powers_of_ten": 6.2, "in_ωB97M-V": {"set_by": "the products' parting", "ΔH_kJ_per_mol": 279, "log10_of_the_prefactor_of_exp(−ΔH/RT)_per_s": 21.2}}}, "species": [{"species": "CrO2(OtBu)2", "name": "bis(tert-butoxo)dioxochromium", "formula": "C8H18CrO4", "spin": "singlet", "starts_relaxed": {"by the learned potential": 32, "by DFT, until clearly higher": 2}, "in_PBE0-D3(BJ)": {"bonds_to_the_centre": [{"ligand": "O", "count": 2, "distances_Å": {"Cr–O": 1.554}, "bond_order": 1.79, "relaxed_force_constant_N_per_m": 845, "ligand's_intrinsic_charge_e": -0.49}, {"ligand": "OtBu", "count": 2, "distances_Å": {"Cr–O": 1.725}, "bond_order": 0.89, "relaxed_force_constant_N_per_m": 422, "ligand's_intrinsic_charge_e": -0.26}], "angles_degrees": {"O–Cr–O": [108, 109, 111]}, "centre's_charge_e": {"intrinsic": 1.5, "Bader": 2.19}, "dipole_moment_D": 3.49, "highest_filled_level_eV": -8.16, "orbital_gap_eV": 5.21, "zero_point_energy_kJ_per_mol": 682.1, "entropy_at_298_K_J_per_mol_K": 528, "strongest_harmonic_infrared_bands_[cm⁻¹,km/mol]": [[969, 481], [987, 106], [1092, 162], [1114, 224], [1196, 230]], "atoms_Å": "Cr 0.000 0.000 0.000; O -1.038 0.670 -0.943; O 1.382 -0.138 -0.697; C 2.278 2.014 1.655; C 1.232 1.141 2.325; C 1.799 -0.220 2.696; C 0.635 1.830 3.540; O 0.130 0.978 1.415; H 3.113 2.185 2.337; H 2.661 1.534 0.754; H 1.848 2.979 1.383; H 2.226 -0.715 1.823; H 1.020 -0.859 3.114; H 2.587 -0.103 3.441; H 1.411 2.014 4.286; H 0.191 2.785 3.256; H -0.139 1.207 3.990; C -1.662 -3.418 1.359; C -1.851 -2.101 0.624; C -2.678 -1.131 1.451; C -2.462 -2.320 -0.749; O -0.521 -1.582 0.449; H -2.628 -3.899 1.521; H -1.030 -4.089 0.778; H -1.191 -3.248 2.328; H -3.664 -1.555 1.647; H -2.813 -0.185 0.924; H -2.192 -0.932 2.407; H -3.461 -2.747 -0.649; H -1.846 -3.006 -1.332; H -2.544 -1.376 -1.289"}}, {"species": "CrO2(OtBu)", "name": "(tert-butoxo)dioxochromium", "formula": "C4H9CrO3", "spin": "doublet", "⟨S²⟩_in_ωB97M-V": 0.781, "starts_relaxed": {"by the learned potential": 32, "by DFT, until clearly higher": 3}, "in_PBE0-D3(BJ)": {"bonds_to_the_centre": [{"ligand": "O", "count": 2, "distances_Å": {"Cr–O": 1.566}, "bond_order": 1.81, "relaxed_force_constant_N_per_m": 791, "ligand's_intrinsic_charge_e": -0.55}, {"ligand": "OtBu", "count": 1, "distances_Å": {"Cr–O": 1.72}, "bond_order": 0.92, "relaxed_force_constant_N_per_m": 444, "ligand's_intrinsic_charge_e": -0.3}], "angles_degrees": {"O–Cr–O": [117, 120, 123]}, "centre's_charge_e": {"intrinsic": 1.42, "Bader": 1.97}, "centre's_intrinsic_spin_population": 1.27, "dipole_moment_D": 4.51, "highest_filled_level_eV": -8.17, "orbital_gap_eV": 4.65, "zero_point_energy_kJ_per_mol": 346.7, "entropy_at_298_K_J_per_mol_K": 428, "strongest_harmonic_infrared_bands_[cm⁻¹,km/mol]": [[1016, 56], [1073, 652], [1206, 114], [1393, 38], [3145, 67]], "atoms_Å": "Cr 0.000 0.000 0.000; O -0.946 -1.095 -0.597; O -0.668 1.306 0.549; C 3.572 0.725 -1.214; C 2.945 0.465 0.146; C 3.790 -0.499 0.964; C 2.700 1.760 0.898; O 1.705 -0.201 -0.101; H 4.549 1.195 -1.091; H 3.700 -0.210 -1.760; H 2.942 1.391 -1.804; H 3.924 -1.438 0.426; H 3.310 -0.711 1.920; H 4.771 -0.063 1.159; H 3.646 2.269 1.087; H 2.057 2.428 0.324; H 2.218 1.565 1.858"}}, {"species": "OtBu", "name": "tert-butoxyl radical", "formula": "C4H9O", "smiles": "CC(C)(C)[O]", "spin": "doublet", "⟨S²⟩_in_ωB97M-V": 0.754}], "notes_on_the_results": {"doubts": ["ωB97M-V's reaction energy is 45 kJ/mol below CCSD(T)'s 339 (both electronic), so the main value is unsure."]}, "run_times": ["search over shapes, conformers and spins, with the learned potential OrbMol-v2, 3 runs (14 to 31 atoms): 17 to 308 s each on 4 vCPUs (AMD EPYC, Intel Xeon).", "PBE0-D3(BJ) relaxations and vibrations, in the DFT code (31 atoms): 403 s on 16 vCPUs (AMD EPYC).", "single points in four functionals, with PBE0's charges and bond orders, in the DFT code (31 atoms): 223 s on 16 vCPUs (AMD EPYC).", "PBE0-D3(BJ) relaxations and vibrations, in the DFT code (17 atoms): 752 s on 8 vCPUs (AMD EPYC).", "single points in four functionals, with PBE0's charges and bond orders, in the DFT code (17 atoms): 278 s on 8 vCPUs (AMD EPYC).", "PBE0-D3(BJ) relaxations and vibrations, in the DFT code (14 atoms): 50 s on 4 vCPUs (AMD EPYC).", "single points in four functionals, with PBE0's charges and bond orders, in the DFT code (14 atoms): 85 s on 4 vCPUs (AMD EPYC).", "CCSD(T) in a triple-zeta basis, and MP2 in a quadruple-zeta one, in the DFT code (31 atoms): 121 s on one H200.", "CCSD(T) in a triple-zeta basis, and MP2 in a quadruple-zeta one, in the DFT code, in which at least one calculation stopped for want of memory (17 atoms): 833 s on 16 vCPUs (AMD EPYC).", "CCSD(T) in a triple-zeta basis, and MP2 in a quadruple-zeta one, in the DFT code (17 atoms): 2,433 s on 32 vCPUs (AMD EPYC).", "CCSD(T) in a triple-zeta basis, and MP2 in a quadruple-zeta one, in the DFT code (14 atoms): 158 s on 16 vCPUs (AMD EPYC).", "PBE0-D3(BJ) single points of the two unrelaxed fragments, in the DFT code (17 atoms): 22 s on 8 vCPUs (AMD EPYC)."]}